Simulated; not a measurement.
{"formula": "Ti2AuB2", "space_group": "Cmmm", "property": "optical response and colour of a metal", "method": {"name": "r²SCAN", "program": "dft", "known_error": "In our tests on 21 metals, its reflectance near 633 nm missed the measured one by 4 percentage points in the median, but by 19 to 28 in copper, TiN and AuAl₂, and in an earlier test by 38 in VN."}, "notes": ["The spectrum is that of independent particles, without local fields or spin–orbit coupling. The free electrons' damping isn't calculated, but taken as 0.1 eV. The transitions between bands are smeared by 0.1 eV, and their lifetimes, which would smooth peaks and dips, are left out.", "A reflectance is a flat surface's at normal incidence, and the colour is that of its mirror reflection in daylight. They and ε are means over polarisations. The film is free-standing and has that mean ε, and the sunlight is AM1.5G. The sphere is far smaller than the wavelength, and a value for a range is a mean over photon energy.", "r²SCAN puts the filled d bands of Au too high, so any transitions from them begin too low, in a true metal by some tenths of an eV.", "The lowest plasmon is taken as the first energy at which ε₁ rises through zero with an ε₂ under 2, or under 5 if that zero is sharp. The strongest peak of energy loss can lie far higher. Over 8 eV ε₁ often grazes zero, so the plasmon can be many eV wide, and another zero could have counted. Its energy hasn't been tested against measurement."], "values": {"unscreened_plasma_energy_of_free_electrons_eV": 4.15, "least_unscreened_plasma_energy_over_polarisations_eV": 3.7, "polarisation_of_plasmon_and_onset": "along a", "lowest_plasmon_eV": 18.31, "interband_onset_eV": null, "reflectance_percent": {"450 nm": 47, "550 nm": 48, "633 nm": 49, "650 nm": 49}, "permittivity_at_633_nm": {"ε1": 5.2, "ε2": 19}, "interband_ε2": {"0.5 eV": 45, "0.75 eV": 27, "1 eV": 23, "1.25 eV": 21, "1.5 eV": 18, "2 eV": 19, "3 eV": 12, "5 eV": 9.2}, "colour_CIELAB": {"L*": 75, "a*": -1, "b*": 2, "C*": 2}, "sunlight_absorbed_by_an_opaque_piece_percent": 47, "daylight_through_a_10_nm_film_percent": 25, "width_of_hyperbolic_range_eV": 0.0, "absorption_of_a_small_sphere_in_water_um2_per_um3": {"400 to 700 nm": 15, "700 to 1350 nm": 6.3}, "mean_interband_ε2_from_800_to_2500_nm": 25}, "structure": {"cell": {"a": 3.049, "b": 11.378, "c": 3.388}, "sites": [["Ti", "4i", 0, 0.1483, 0], ["Au", "2c", 0.5, 0, 0.5], ["B", "4j", 0, 0.2889, 0.5]], "relaxed_in": "r²SCAN", "starting_structure": "a calculated one from the Open Quantum Materials Database"}, "ground_state": {"method": "r²SCAN", "program": "dft", "energy_above_hull_meV_per_atom": 66, "magnetic_order": "none"}, "notes_on_the_results": {"notes": ["The free electrons' plasma energy is 4.15 eV (4.7 along a, 3.7 along b and 4.0 along c). The plasmon is given for light polarised along a, where the crystal conducts best. That polarisation's ε₁ first rises through zero at 1.53 eV, but with an ε₂ of 19 that is too damped to count as a plasmon. The lowest zero that is sharp, or has little loss, is the plasmon at 18.31 eV.", "Up to 8 eV, the mean ε₂ of the transitions between bands has a local peak of 12 at 5.9 eV. For light polarised along a, the ε₂ of the transitions between bands is already over 1 at 0.3 eV, the lowest energy that is looked at, so no onset is given. A clear window, in which it stays under 1 just above the plasmon, is looked for only where the plasmon lies under 5 eV.", "At 633 nm, depending on the polarisation, it reflects 50% along a, 53% along b and 44% along c, a contrast of 10 points by the unrounded values.", "The absorption of a small sphere of it in water has no strong, clear peak between 0.5 and 5 eV, but rises to 42 μm² per μm³ by 5 eV. The sphere's plasmon needs ε₁ near −3.5 and a small ε₂.", "From 6.28 eV to 7.61 eV, ε₁ is negative for one polarisation and positive for another, and that is the widest of several such stretches. But to count as hyperbolic it has to be larger in size than ε₂ in both, and no such range is 0.05 eV wide. Within that stretch it comes nearest at 6.64 eV, where ε is −1.5 + 6.2i along a, 1.2 + 7.6i along b and −2.7 + 8.9i along c."]}, "run_times": {"this_property": ["r²SCAN single point with independent-particle optics (5 atoms, 1,080 k-points, 540-point k-mesh for the optics, 56 bands, k·p interpolation between the k-points): 33 s on 4 vCPUs (AMD EPYC)."]}}